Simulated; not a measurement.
{"formula": "Ca2NiRuO6", "space_group": "C2/m", "property": "Mössbauer parameters", "of": {"nucleus": "99Ru"}, "method": {"name": "r²SCAN", "program": "dft", "known_error": "In our tests its isomer shifts missed 11 measured ones by 0.06 mm/s on average, of a range of 1.9."}, "notes": ["The parameters are for atoms at rest. Velocities are for the γ ray of 89.4 keV. They are calculated without the U, on the structure and in the magnetic order that r²SCAN+U gave. The coupling is eQVzz, for the excited level's tabulated quadrupole moment Q of +231 mb (Stone, IAEA, INDC(NDS)-0833, 2021).", "The hyperfine field rests on the calculated magnetic order, leaves out its orbital and dipolar parts, which can be as large, and isn't given as a value. In our tests on two oxides, with parallel spins, it was 0.9 and 2.9 times the measured one.", "The isomer shift is against Ru metal, from the density at the nucleus by a straight line that is fitted to the measured shifts of 11 sites. Four of those are complex ions, which we calculated in salts of our own choice. We haven't compared this nucleus's calculated couplings with measured ones.", "The gradients are those of the magnetic state, whose order, uneven filling of the orbitals or slight distortion can give a site a gradient or an asymmetry that the structure's symmetry forbids.", "The gradient at Ru depends on how its open d shell is filled, which spin–orbit coupling, left out here, can change. In our tests on four salts of Fe with nearly degenerate d orbitals, the splittings were mostly 1.6 to 3 times too large.", "The remaining notes are on the crystal's structure and ground state.", "r²SCAN+U can choose the wrong magnetic order, or give one to a crystal that really has none."], "caution": "The crystal's structure or ground state is in some doubt; see the notes after the results.", "structure": {"cell": {"a": 9.35, "b": 5.411, "c": 5.467, "beta": 125.38}, "sites": [["Ca", "4i", 0.2502, 0, 0.7348], ["Ni", "2a", 0, 0, 0], ["Ru", "2d", 0, 0.5, 0.5], ["O", "4i", 0.2599, 0, 0.1654], ["O", "8j", 0.0533, 0.2541, 0.3112]], "relaxed_in": "r²SCAN+U (U = 2.4 eV on Ni)", "starting_structure": "a calculated one from the Alexandria database"}, "values": {"sites": {"Ru": {"isomer_shift_mm_per_s": 0.23, "quadrupole_coupling_mm_per_s": 0.32, "Vzz_1e21_V_per_m2": 4.09, "asymmetry": 0.22, "Vzz_axis": "at 33° to its shortest bond (to O)", "contact_hyperfine_field_T": null}}}, "ground_state": {"method": "r²SCAN+U", "program": "dft", "energy_above_hull_meV_per_atom": 21, "magnetic_order": "ferromagnetic", "kind_of_order_is_decided_in_this_method": false}, "notes_on_the_results": {"notes": ["At Ru the calculation gives a contact hyperfine field of −28.8 T, counted as positive along the crystal's net spin moment.", "By Löwdin's projections, Ru's d orbitals hold 5.94 electrons, and dxy + dx²−y² − (dxz + dyz)/2 − dz² is +0.12, with z along the axis of Vzz. These counts move charge from anions to cations, so they compare only between sites with like neighbours, and to about 0.03 electron. A positive imbalance makes Vzz more positive, but uneven p orbitals, which aren't counted, often outweigh it.", "The remaining notes are on the crystal's structure and ground state.", "The magnetic order is undecided, since the lowest states are too close to rank with confidence.", "The electrons with a U may settle in several states, and this is the lowest that a search found in this cell.", "The crystal comes out as a metal with its U, which suits insulators: a U favours moments, and an order of charges or orbitals that would open a gap can be missed.", "The ground state leaves out spin–orbit coupling, which is strong on Ru, and can change or remove the moments, and with them the order and any gap."]}, "run_times": {"this_property": ["r²SCAN single point (10 atoms, 72 k-points, spin-polarised): 21 s on 4 vCPUs (AMD EPYC).", "r²SCAN single point, 2 runs (10 atoms, 9×9×9 k-mesh, spin-polarised): 35 to 41 s each on 16 vCPUs (AMD EPYC).", "r²SCAN single point with electric field gradients, 2 runs (10 atoms, spin-polarised): 70 s (12×12×12 k-mesh) and 2.2 min (15×15×15 k-mesh) on 16 vCPUs (AMD EPYC).", "Together these used 76 vCPU-minutes."]}}